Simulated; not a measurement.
{"formula": "Ca2Ir2In3Ge", "space_group": "Cm", "property": "optical response and colour of a metal", "method": {"name": "r²SCAN", "program": "dft", "known_error": "In our tests on 21 metals, its reflectance near 633 nm missed the measured one by 4 percentage points in the median, but by 19 to 28 in copper, TiN and AuAl₂, and in an earlier test by 38 in VN."}, "notes": ["The spectrum is that of independent particles, without local fields or spin–orbit coupling. The free electrons' damping isn't calculated, but taken as 0.1 eV. The transitions between bands are smeared by 0.1 eV, and their lifetimes, which would smooth peaks and dips, are left out.", "A reflectance is a flat surface's at normal incidence, and the colour is that of its mirror reflection in daylight. They and ε are means over polarisations. The film is free-standing and has that mean ε, and the sunlight is AM1.5G. The sphere is far smaller than the wavelength, and a value for a range is a mean over photon energy.", "The lowest plasmon is taken as the first energy at which ε₁ rises through zero with an ε₂ under 2, or under 5 if that zero is sharp. The strongest peak of energy loss can lie far higher. Over 8 eV ε₁ often grazes zero, so the plasmon can be many eV wide, and another zero could have counted. Its energy hasn't been tested against measurement."], "structure": {"cell": {"a": 10.553, "b": 4.299, "c": 7.552, "beta": 91.45}, "sites": [["Ca", "2a", 0, 0, 0], ["Ca", "2a", 0.1383, 0, 0.5268], ["Ir", "2a", 0.2742, 0, 0.9759], ["Ir", "2a", 0.8482, 0, 0.5161], ["In", "2a", 0.4145, 0, 0.2973], ["In", "2a", 0.435, 0, 0.6989], ["In", "2a", 0.7107, 0, 0.2008], ["Ge", "2a", 0.7283, 0, 0.8071]], "relaxed_in": "r²SCAN", "starting_structure": "a calculated one from the Open Quantum Materials Database"}, "values": {"unscreened_plasma_energy_of_free_electrons_eV": 4.2, "least_unscreened_plasma_energy_over_polarisations_eV": 2.93, "polarisation_of_plasmon_and_onset": "in the direction in which the crystal conducts best", "lowest_plasmon_eV": 12.97, "interband_onset_eV": null, "reflectance_percent": {"450 nm": 46, "550 nm": 48, "633 nm": 54, "650 nm": 55}, "permittivity_at_633_nm": {"ε1": -3.0, "ε2": 13}, "interband_ε2": {"0.5 eV": 54, "0.75 eV": 34, "1 eV": 27, "1.25 eV": 22, "1.5 eV": 21, "2 eV": 13, "3 eV": 11, "5 eV": 6.9}, "plasmonic_quality_−ε1/ε2_at_633_nm": 0.23, "colour_CIELAB": {"L*": 75, "a*": 4, "b*": 4, "C*": 6}, "sunlight_absorbed_by_an_opaque_piece_percent": 43, "daylight_through_a_10_nm_film_percent": 35, "width_of_hyperbolic_range_eV": 0.0, "absorption_of_a_small_sphere_in_water_um2_per_um3": {"400 to 700 nm": 20, "700 to 1350 nm": 5.9}, "mean_interband_ε2_from_800_to_2500_nm": 29}, "ground_state": {"method": "r²SCAN", "program": "dft", "energy_above_hull_meV_per_atom": 49, "magnetic_order": "none"}, "notes_on_the_results": {"notes": ["The free electrons' plasma energy is 4.20 eV (4.9 along b, 4.5 perpendicular to the ab plane and 2.9 along a). The plasmon is given for light polarised in the direction in which the crystal conducts best. That polarisation's ε₁ first rises through zero at 4.05 eV, but with an ε₂ of 6.6 that is too damped to count as a plasmon. The lowest zero that is sharp, or has little loss, is the plasmon at 12.97 eV.", "For light polarised in the direction in which the crystal conducts best, the ε₂ of the transitions between bands is already over 1 at 0.3 eV, the lowest energy that is looked at, so no onset is given. A clear window, in which it stays under 1 just above the plasmon, is looked for only where the plasmon lies under 5 eV.", "At 633 nm, by axis, ε is −7.9 + 13i along b, −6.0 + 12i at 3° from c and 5.0 + 15i nearly perpendicular to the bc plane. Depending on the polarisation, the reflectance runs from 44 to 62%, a contrast of 18 points.", "The absorption of a small sphere of it in water has no strong, clear peak between 0.5 and 5 eV, but rises to 67 μm² per μm³ by 5 eV. The sphere's plasmon needs ε₁ near −3.5 and a small ε₂.", "From 0.85 eV to 3.73 eV, ε₁ is negative for one polarisation and positive for another, and that is the widest of several such stretches. But to count as hyperbolic it has to be larger in size than ε₂ in both, and no such range is 0.05 eV wide. Within that stretch it comes nearest at 1.92 eV, where ε is −8.4 + 14i along b and 4.9 + 14i nearly perpendicular to the bc plane."]}, "run_times": {"this_property": ["r²SCAN single point with independent-particle optics (8 atoms, 320 k-points, 80-point k-mesh for the optics, 125 bands, k·p interpolation between the k-points): 2.0 min on 4 vCPUs (AMD EPYC)."]}}